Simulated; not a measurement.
{"formula": "Na3CePu3S8", "space_group": "R-3m", "property": "a calculation that gave no result", "of": {"calculation": "a fit to the energies of spin orders", "settings": {"transition": "Curie"}}, "method": {"name": "a fit to the energies of spin orders, for the crystal as relaxed in r²SCAN+rVV10", "program": "The DFT code for the ground state"}, "notes": ["The remaining notes are on the crystal's structure and ground state.", "r²SCAN leaves the 4f electron of trivalent Ce at the Fermi level, which can make an insulator a metal. A partly filled 4f shell has several states in r²SCAN, and a calculation can end in one that is up to 0.1 eV per atom above the lowest.", "A partly filled 5f shell has several states in r²SCAN, and a calculation can end in one that is up to 0.1 eV per atom above the lowest, with another gap and another ranking of the magnetic orders.", "r²SCAN puts the filled 5f levels of plutonium too high and the empty ones too low, so the real gap may be much wider than r²SCAN's.", "r²SCAN+rVV10 can choose the wrong magnetic order, or give one to a crystal that really has none."], "caution": "The crystal's structure or ground state is in some doubt; see the notes after the results.", "structure": {"cell": {"a": 8.148, "c": 19.433}, "sites": [["Na", "9d", 0.5, 0, 0.5], ["Ce", "3a", 0, 0, 0], ["Pu", "9e", 0.5, 0, 0], ["S", "6c", 0, 0, 0.2559], ["S", "18h", 0.1696, 0.8304, 0.5911]], "relaxed_in": "r²SCAN+rVV10", "starting_structure": "a calculated one from the Alexandria database"}, "ground_state": {"method": "r²SCAN+rVV10", "program": "dft", "energy_above_hull_meV_per_atom": 34, "magnetic_order": "ferromagnetic", "kind_of_order_is_decided_in_this_method": false}, "notes_on_the_results": {"notes": ["The calculation in r²SCAN+rVV10 gave no ordering temperature. The couplings were to be fitted to the energies of collinear orders. 13 runs were made, in cells of up to 30 atoms, of which 9 are left out, for moments that changed their sizes or directions. The k-meshes have 24 to 64 points. That leaves too few to fix the couplings, so there are no values. Spins that turn over or change size with their order don't follow a Heisenberg model.", "The remaining notes are on the crystal's structure and ground state.", "The ground state's moments on plutonium are the spins alone, without the orbital moments that spin–orbit coupling brings. The real moments on plutonium, and their order, may be quite different, or they may vanish.", "The magnetic order is undecided, since the lowest states are too close to rank with confidence."]}, "run_times": {"this_calculation": ["r²SCAN+rVV10 single point, 2 runs (15 atoms, 4×4×4 k-mesh, spin-polarised): 3.0 to 3.1 min each on 4 vCPUs (Intel Xeon).", "r²SCAN+rVV10 single point, 11 runs (spin-polarised): from 76 s to 19 min (both of those: 30 atoms, 36 k-points) on 16 vCPUs, summing to 55 min.", "r²SCAN+rVV10 single point, with its SCF unconverged (30 atoms, 36 k-points, spin-polarised): 4.9 min on 16 vCPUs (Intel Xeon).", "Together these used 16 vCPU-hours."]}}